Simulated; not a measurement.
{"formula": "Li2PdP2O7", "space_group": "Imma", "property": "Bader charges", "method": {"name": "r²SCAN, with Bader's analysis of the density", "program": "our DFT code", "known_error": "In our tests on over 100 crystals, our DFT code's and VASP's mean charges of an element differed by 0.01 e in the median, and by about 0.3 e at most, in perchlorates, where our DFT code's match a calculation with all the electrons."}, "notes": ["Sites are numbered by element in the order of the structure's list, and are given only where an element's atoms differ by 0.05 e or more.", "A Bader charge is not an oxidation state: in a salt it's usually smaller, and in an alloy it also counts how the atoms share the space.", "Our own script averages the atoms' charges, and gives any maximum of the density on a bond between two like atoms of a non-metal or metalloid to those atoms.", "The remaining notes are on the crystal's structure and ground state.", "A real form can lie above another if it is made at high pressure or temperature. DFT can also misrank two forms, as r²SCAN puts rutile above anatase, and hcp Co above bcc.", "In our tests on compounds of Rh, Ir, Pd, Pt or Au with oxygen or a halogen, the gap in r²SCAN was typically 30 to 50% narrower than HSE06's, which may itself be too wide."], "caution": "The crystal's structure or ground state is in some doubt; see the notes after the results.", "values": {"mean_charges_e": {"Li": 0.91, "Pd": 0.95, "P": 3.87, "O": -1.5}, "charges_of_unlike_sites_e": {"O1": -1.6, "O2": -1.58, "O3": -1.44}, "mean_basin_volumes_Å3": {"Li": 3.3, "Pd": 17.3, "P": 2.8, "O": 16.7}}, "structure": {"cell": {"a": 6.39, "b": 13.036, "c": 7.176}, "sites": [["Li", "8g", 0.25, 0.0212, 0.25], ["Pd", "4c", 0.25, 0.25, 0.25], ["P", "8h", 0, 0.1399, 0.5549], ["O", "4e", 0, 0.25, 0.6555], ["O", "8h", 0, 0.0585, 0.7019], ["O", "16j", 0.2003, 0.1352, 0.4352]], "relaxed_in": "r²SCAN", "starting_structure": "a measured one from the Crystallography Open Database"}, "ground_state": {"method": "r²SCAN", "program": "our DFT code", "energy_above_hull_meV_per_atom": 7, "magnetic_order": "none"}, "notes_on_the_results": {"notes": ["The basins leave out 2% of the cell, where the density is under 0.001 electrons per bohr³.", "The remaining notes are on the crystal's structure and ground state.", "The crystal's relaxation moved far from the starting structure.", "Its volume ends 9% larger and its cell's c ends 23% longer than in the measured structure from which it began, which is beyond the usual error.", "The crystal lies 7 meV per atom above another structure of this formula, one built by analogy with a form of Na₂PdP₂O₇, in space group Imma too but with its atoms arranged differently."]}, "run_times": {"this_property": ["Our DFT code, r²SCAN single point with Bader charges (24 atoms, 128 k-points): 45 s on 4 vCPUs (AMD EPYC)."]}}